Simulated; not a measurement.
{"title": "GeCl₂(g) → GeCl₂*, at the two atoms of one dimer (bare Ge and bare Ge) on Si(001)-2×1", "sort": "addition to dangling bonds", "process": "epitaxy on Si from the vapour, or its doping, pretreatment or contamination", "equation": "GeCl₂(g) → GeCl₂*", "surface": "Si(001)-2×1: rows of dimers, eight to a cell. It is clean. The site is the two atoms of one dimer (Ge and Ge), which are bare. In the equation, * marks a group on the surface.", "molecules": ["dichlorogermylene"], "series": [{"series": "addition to dangling bonds, as the reaction changes (crystal: Si; face: (001)-2×1; cover of the other sites: none; at the two atoms of one dimer (bare Ge and bare Ge))", "what_changes": "the reaction", "here": "GeCl₂(g) → GeCl₂*"}, {"series": "addition to dangling bonds, as the site's atoms change (reaction: GeCl₂(g) → GeCl₂*; crystal: Si; face: (001)-2×1; cover of the other sites: none; site: the two atoms of one dimer)", "what_changes": "the site's atoms", "here": "at the two atoms of one dimer (bare Ge and bare Ge)"}, {"series": "addition to dangling bonds, as the cover of the other sites changes (reaction: GeCl₂(g) → GeCl₂*; crystal: Si; face: (001)-2×1; at the two atoms of one dimer (bare Ge and bare Ge))", "what_changes": "the cover of the other sites", "here": "none"}, {"series": "addition to dangling bonds, as the site changes (reaction: GeCl₂(g) → GeCl₂*; crystal: Si; face: (001)-2×1; cover of the other sites: none; site's atoms: Ge and Ge)", "what_changes": "the site", "here": "at the two atoms of one dimer (bare Ge and bare Ge)"}], "method": {"slab": "The slab has 7 atomic layers, and was built at the bulk's r²SCAN+rVV10 lattice constants. Its lowest two layers are held, as is the underside's ending of H. The top's reconstruction and cover were chosen, and weren't tested against others. For this record DFT relaxed all but the 64 held atoms of the slab's 144 (Ge₂Si₁₁₀H₃₂), in a periodic cell of 15.37 by 15.37 Å at 90° (2.36 nm²) that is 27.5 Å high.", "dft": "Plane-wave PAW DFT in our DFT code, with a cutoff of 510 eV (around which the plane waves fade out), the single k-point (0.25, 0.25), Gaussian smearing of 0.02 eV and a dipole correction. Each gas is one molecule in a box, at the same cutoff. Structures were converged on r²SCAN+rVV10's own forces, to 0.03 eV/Å unless a doubt says otherwise, by our optimiser, in which a learned potential only chooses the next point. Each energy is then a single point with a search for lower electronic states, magnetic ones included. The values in HSE06-D3(BJ), rev-vdW-DF2 and RPBE are such single points on r²SCAN+rVV10's structures, and not those methods' own minima or saddles. RPBE has no dispersion term, so can put a state that dispersion binds, as it does a large adsorbed molecule, far too high.", "search": "Paths were searched with the potential PET-MAD (PET-MAD-S 1.6, learned from r²SCAN without spin), with D3(BJ) added. From 1 choice of reacting atoms it relaxed 99 poses with the bonds half made, tried to climb from 7 of them to saddles, and drove the bonds from 10 other starts, and found 7 paths, repeats included. One of the lowest paths was then tried in DFT. A lower path, or another reaction altogether, may exist. Any barrier between the gas and the path's start wasn't searched for in DFT.", "zero_point_terms": "They are harmonic, from the vibrations of 9 atoms at and around the reacting bonds, with all the others held. Each is for r²SCAN+rVV10's own states, and needn't suit a method whose value is between others.", "warnings": "The optimiser's points go through the program's interface for dynamics, which can warn of a trajectory's energy whenever the search jumps to an unrelated structure. A real change of electronic state at a given structure shows against its single point, and is then listed as a doubt."}, "known_errors": ["This sort of step missed our check against measurements. Against the measured activation energy of acetylene's sticking on Si(001), with zero-point terms added and the lowest of our mechanisms, r²SCAN+rVV10 was 0.50 eV too low (311% of its size). On the same structures the error was 0.48 eV (302%) in HSE06-D3(BJ), 0.41 eV (255%) in rev-vdW-DF2, 0.01 eV (6%) in RPBE. An apparent activation energy of sticking is only a rough measure of the saddle's energy from the gas.", "In 94 random steps of this kind, a second search with two to four times the tries found a path more than 0.1 eV lower, or one with no barrier, in 6, where barriers averaged 1.0 eV. Six slower ones hadn't ended, and neither search can find a mechanism that wasn't among its routes.", "On our structures, mostly of non-metals, VASP's single points repeated 133 of r²SCAN+rVV10's barriers to 0.008 eV on average (1% of their mean size), and 159 reaction energies to 0.012 eV (1%). A finer k-mesh moved such values by under 0.01 eV on average (under 1%), and by 0.17 eV at most.", "Energies are electronic ones, extrapolated to no smearing, with no zero-point, thermal or entropy terms and no spin–orbit coupling. They hold for this slab and coverage, and the slab's size wasn't varied for this case."], "reacting_bonds": {"site_and_mechanism": "the Ge atom bridges the two sites", "bonds_to_form": ["Ge145–Ge11", "Ge145–Ge12"]}, "outcome": "No barrier was found along this path. DFT followed it downhill to the reacted state. It starts 0.18 eV below the reactants apart, with the gas's nearest atom 4.0 Å from one of the surface's.", "values": [{"quantity": "barrier from the path's start to its end", "definition": "No saddle was found, in r²SCAN+rVV10. The other methods didn't test that.", "eV": {"r²SCAN+rVV10": 0.0}}, {"quantity": "reaction energy", "definition": "The energy of the path's end less that of the reactants apart. It's negative where the step releases energy. The product is the minimum in which this path ends, and may not be the lowest.", "eV": {"r²SCAN+rVV10": -1.36, "HSE06-D3(BJ)": -1.39, "rev-vdW-DF2": -0.93, "RPBE": -0.37}, "agreement": "The slab's 3 methods with dispersion agree on the sign, and span 0.46 eV, or 34% of r²SCAN+rVV10's value. RPBE, without dispersion, has the same sign as r²SCAN+rVV10.", "zero_point_term_to_add_eV": {"r²SCAN+rVV10": 0.04}}], "notes": ["DFT's first path had no barrier, and ended on the surface, before anything left, at -1.36 eV from the reactants apart in r²SCAN+rVV10. It then tried the proposed paths whose products the potential put lower. That gave a path whose saddles and end reach -1.53 eV, and whose last energy, with any further reactions, is -3.12 eV. It was less sound or not clearly better, so this record gives the first. The first's last energy is -1.36 eV.", "HSE06-D3(BJ)'s values are less sure, since the program warned of the surface before the step and the path's end (dispersion reference change)."], "states": {"about": "All of these are r²SCAN+rVV10's, unless a key names another method. An atom's number is its place in the cell, and a bonded neighbour is any atom within about 1.3 times the sum of the covalent radii, which at a saddle can be a mere contact. Energies count from the surface before the step, with any arriving gas far away. Bader's charges are left out where their basins were doubtful, and on a slab with covalent bonds between like atoms, where their signs can mislead. Löwdin's are on another scale, and are too positive by the electrons that their orbitals miss, as their mean shows. A slab's gap and edges are those of the whole thin slab at its k-points, surface states and underside included, so they aren't the material's own. Those points omit Γ, so they can overstate even the slab's gap, and serve only to compare states. Where a molecule has no bound empty level, its LUMO is a state of its box. The dipole is the whole cell's, and is positive where its positive end is on top.", "in_order": [{"state": "the surface before the step", "is": "a minimum", "bonded_neighbours_Å": {"Ge11": "Si23 2.38, Si27 2.38, Ge12 2.52", "Ge12": "Si28 2.47, Si24 2.47, Ge11 2.52"}, "loewdin_charges_e": {"Ge11": 0.19, "Ge12": -0.13, "mean of all atoms": 0.04}, "gap_eV": {"r²SCAN+rVV10": 0.61, "HSE06-D3(BJ)": 0.98}, "band_edges_from_the_vacuum_eV": {"r²SCAN+rVV10": {"highest_filled": -5.32, "lowest_empty": -4.72}, "HSE06-D3(BJ)": {"highest_filled": -5.48, "lowest_empty": -4.5}}, "dipole_e_Å": -0.29}, {"state": "the arriving gas", "is": "a molecule of GeCl₂", "bonded_neighbours_Å": {"Ge145": "Cl146 2.18, Cl147 2.18"}, "loewdin_charges_e": {"Ge145": 0.61, "mean of all atoms": 0.05}, "homo_lumo_gap_eV": {"r²SCAN+rVV10": 3.62, "HSE06-D3(BJ)": 4.37}}, {"state": "the path's start", "is": "no minimum, but the point from which DFT's free relaxation began, as the potential's search placed it", "energy_eV": -0.18, "lengths_Å": {"Ge145–Ge11": 4.4, "Ge145–Ge12": 4.02}}, {"state": "the path's end", "is": "a minimum", "energy_eV": -1.36, "lengths_Å": {"Ge145–Ge11": 2.45, "Ge145–Ge12": 2.45}, "bonded_neighbours_Å": {"Ge11": "Si23 2.39, Si27 2.39, Ge145 2.45, Ge12 2.59", "Ge12": "Si28 2.38, Si24 2.38, Ge145 2.45, Ge11 2.59", "Ge145": "Cl146 2.16, Cl147 2.17, Ge11 2.45, Ge12 2.45"}, "loewdin_charges_e": {"Ge11": -0.05, "Ge12": -0.1, "Ge145": 0.61, "mean of all atoms": 0.04}, "gap_eV": {"r²SCAN+rVV10": 0.64, "HSE06-D3(BJ)": 1.01}, "dipole_e_Å": -0.59}]}, "structures": {"about": "Positions in Å of the reacting groups and the atoms that hold them, with the vacuum along +z. The slab is periodic in its plane, so two bonded atoms may be printed a cell apart. The minima and saddles are r²SCAN+rVV10's.", "the path's start": "Ge11 8.60 7.69 14.67; Ge12 11.00 7.70 15.46; Si23 7.77 5.63 13.80; Si24 11.44 5.87 13.84; Si27 7.77 9.74 13.80; Si28 11.44 9.51 13.83; Ge145 9.16 7.82 19.03; Cl146 10.53 7.04 20.55; Cl147 8.89 9.85 19.79", "the path's end": "Ge11 8.30 7.69 14.87; Ge12 10.88 7.68 15.00; Si23 7.79 5.62 13.79; Si24 11.45 5.74 13.75; Si27 7.79 9.76 13.79; Si28 11.45 9.63 13.76; Ge145 9.48 7.69 17.01; Cl146 9.63 5.96 18.30; Cl147 9.66 9.47 18.23"}, "run_times": ["relaxations with the learned potential PET-MAD and D3(BJ) (144 atoms): 112 s on 8 vCPUs (AMD EPYC).", "r²SCAN+rVV10 relaxation in our DFT code, with the learned potential PET-MAD choosing the steps, 4 runs (144 atoms): 55 to 126 s each on 16 vCPUs (AMD EPYC).", "r²SCAN+rVV10 single point in our DFT code, with a search for lower electronic states, 9 runs (144 to 147 atoms): 121 to 308 s each on 16 vCPUs (AMD EPYC).", "search for the step's paths with the learned potential PET-MAD and D3(BJ) (147 atoms): 2,429 s on 16 vCPUs (Intel Xeon).", "r²SCAN+rVV10 relaxation of a molecule in our DFT code, with the learned potential PET-MAD choosing the steps (3 atoms): 22 s on 8 vCPUs (Intel Xeon).", "r²SCAN+rVV10 single point of a molecule in our DFT code, with a search for lower electronic states (3 atoms): 21 s on 8 vCPUs (AMD EPYC).", "r²SCAN+rVV10 search for saddles and their ends in our DFT code, with the learned potential PET-MAD choosing the steps, 2 runs (147 atoms): 260 to 691 s each on 16 vCPUs (AMD EPYC).", "rev-vdW-DF2 single point of a molecule in our DFT code, with a search for lower electronic states (3 atoms): 19 s on 8 vCPUs (AMD EPYC).", "RPBE single point of a molecule in our DFT code, with a search for lower electronic states (3 atoms): 12 s on 8 vCPUs (AMD EPYC).", "HSE06-D3(BJ) single point of a molecule in our DFT code, with a search for lower electronic states (3 atoms): 21 s on 8 vCPUs (AMD EPYC).", "rev-vdW-DF2 single point in our DFT code, with a search for lower electronic states, 3 runs (144 to 147 atoms): 60 to 125 s each on 16 vCPUs (AMD EPYC, Intel Xeon).", "RPBE single point in our DFT code, with a search for lower electronic states, 3 runs (144 to 147 atoms): 60 to 116 s each on 16 vCPUs (AMD EPYC).", "HSE06-D3(BJ) single point in our DFT code, with a search for lower electronic states, 3 runs (144 to 147 atoms): 20 to 25 s each on one H200.", "r²SCAN+rVV10 force constants by finite differences in our DFT code, 6 runs (144 to 147 atoms): 320 to 987 s each on 16 vCPUs (AMD EPYC).", "r²SCAN+rVV10 force constants by finite differences in our DFT code (3 atoms): 50 s on 8 vCPUs (AMD EPYC).", "rev-vdW-DF2 single points on 3 structures in our DFT code, with a search for lower electronic states (147 atoms): 362 s on 16 vCPUs (Intel Xeon).", "RPBE single points on 3 structures in our DFT code, with a search for lower electronic states (147 atoms): 320 s on 16 vCPUs (Intel Xeon).", "HSE06-D3(BJ) single points on 3 structures in our DFT code, with a search for lower electronic states (147 atoms): 55 s on one H200."]}